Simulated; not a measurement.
{"formula": "TaF5", "space_group": "C2/m", "property": "lattice thermal conductivity", "of": {"temperature_K": 300}, "method": {"name": "the phonons' Boltzmann equation with three-phonon, four-phonon and isotope scattering, and wave-like tunnelling between branches, on forces from r²SCAN+rVV10", "program": "The DFT code, phono3py 4.13 and FourPhonon 1.3, with our own scripts for the force constants", "known_error": "Our test against measurement left out runs that failed such a check."}, "notes": ["An element's sites are numbered in the order in which the structure lists them.", "Wavevectors q are in the reciprocal axes of the conventional cell.", "The values leave out spin–orbit coupling.", "The remaining notes are on the crystal's structure and ground state.", "In a crystal of molecules, the gap in r²SCAN+rVV10 was typically 35 to 45% narrower than by G₀W₀ in our tests."], "caution": "Some of these results are doubtful; see the notes after them.", "structure": {"cell": {"a": 9.354, "b": 14.147, "c": 4.857, "beta": 98.85}, "sites": [["Ta", "4g", 0, 0.2057, 0], ["Ta", "4i", 0.2628, 0, 0.7391], ["F", "4i", 0.1266, 0, 0.4163], ["F", "4i", 0.3505, 0, 0.1134], ["F", "8j", 0.1142, 0.1875, 0.3463], ["F", "8j", 0.1232, 0.0962, 0.8794], ["F", "8j", 0.1221, 0.2913, 0.8731], ["F", "8j", 0.1278, 0.4018, 0.359]], "relaxed_in": "r²SCAN+rVV10", "starting_structure": "a measured one from the Crystallography Open Database"}, "values": {"conductivity_W_per_m_K": null}, "ground_state": {"method": "r²SCAN+rVV10", "program": "dft", "energy_above_hull_meV_per_atom": 0, "magnetic_order": "none"}, "notes_on_the_results": {"notes": ["The conductivity isn't settled, since much of the heat would pass by tunnelling between modes, which this method overestimates in a crystal of weakly bound layers, chains or molecules.", "The solution itself came to 0.86 W/(m K), as a mean over directions. That and the figures below may be far off, and count as no values. The force constants were fitted to the forces in 70 randomly displaced supercells, with Born charges found by perturbation theory with r²SCAN.", "By direction, the solution came to 0.79 W/(m K) along a, 0.82 along b and 0.98 along c, and its principal values are 0.77, 0.82 and 0.99. The lowest lies 9° from the normal to b and c. The lowest isn't settled, since much of it is tunnelling between modes, which this method overestimates across weakly bound layers or chains. The middle principal value, 0.82, may be too high, since 50% of it is tunnelling between modes, which this method overestimates across weakly bound chains or molecules.", "The heat capacity is 2.53 MJ/(m³ K). In displacements as large as classical thermal motion's, the cubic forces are 17% of the harmonic ones. The strongest bonds set that figure, which says little of a loosely held atom. Over all the modes, most of which carry little heat, the phonons' widths are on average 6.1% of their frequencies, and would be 3.8% without four-phonon scattering. Four-phonon collisions make 23% of the scattering of those that carry the heat.", "Half of the heat is carried by phonons below 33 cm⁻¹, and nine tenths below 266, in a spectrum that reaches 757 and whose widest gap runs from 318 to 449. Half is carried by free paths of over 5.4 nm, in modes that hold 1.3% of the heat capacity. Half is carried by phonons that are faster than 1.4 km/s, and half by those that live longer than 4.1 ps. These medians follow whichever modes still carry the heat, so more scattering can raise them.", "By frequency, in steps of 100 cm⁻¹ from zero, the shares of the heat are 73, 8, 9, 0, 0 and 4%, with 5% above 600. By branch, counted from the lowest at each wavevector, the first 6 carry 22, 24, 20, 2, 2 and 1%, and the other 66 together 29%.", "These are the 8 modes with the largest shares of the heat on this mesh of 270 wavevectors, each with its number of equivalent wavevectors, its frequency, speed and lifetime, and their joint share: branch 3 at q = (0, 1/3, 0), ×2, 20 cm⁻¹, 2.5 km/s, 9.4 ps, 2.2%; branch 3 at q = (0, 0, 1/9), ×2, 19 cm⁻¹, 2.4 km/s, 10 ps, 2.1%; branch 2 at q = (1/5, 1/3, 0), ×4, 19 cm⁻¹, 1.7 km/s, 11 ps, 2.0%; branch 3 at q = (1/5, 0, 0), ×2, 19 cm⁻¹, 2.5 km/s, 8.6 ps, 1.8%; branch 2 at q = (0, 0, 1/9), ×2, 13 cm⁻¹, 1.7 km/s, 16 ps, 1.8%; branch 3 at q = (0, 1/3, 1/9), ×4, 27 cm⁻¹, 2.2 km/s, 5.5 ps, 1.7%; branch 1 at q = (1/5, 0, 0), ×2, 12 cm⁻¹, 1.6 km/s, 19 ps, 1.7%; branch 2 at q = (1/5, 0, 0), ×2, 14 cm⁻¹, 1.9 km/s, 14 ps, 1.7%. The modes nearest Γ also stand for the longer waves that the mesh misses, so their shares, and those of the lowest frequencies, depend on the mesh. The four-phonon rates are sampled at random, so the lifetime and share of a mode that is scattered mostly that way can be far off.", "It would be 29% higher without four-phonon scattering, the same with one isotope of each element, and the same by relaxation times, which treat every collision as resisting the flow. Tunnelling between modes gives 42% of it, or 0.36 W/(m K), which is left out of the shares of the heat above. Our own correction for the longest sound waves, which phono3py's mesh samples poorly, gives 8% of the conductivity. In grains of 100 nm, whose walls scatter every phonon, it is 0.81 W/(m K), or 94% as much. That includes 0.36 W/(m K) of tunnelling, which was calculated again with the walls' scattering added to the modes' widths. Of the heat in those grains, tunnelling aside, half is carried below 36 cm⁻¹ and nine tenths below 312, and the lowest three branches carry 63%. Tunnelling isn't calculated again for the mean values without four-phonon scattering and with one isotope of each element, but is held at 0.36 W/(m K).", "By the fitted force constants, the lowest optical mode at Γ is 46 cm⁻¹, with 58% of its kinetic energy on Ta (32% on Ta1 and 25% on Ta2) and 42% on F (18% on F6); and the lowest mode of the waves that double the cell, at q = (1/2, 1/2, 0), is 24 cm⁻¹, with 66% of its kinetic energy on Ta (34% on Ta1 and 32% on Ta2) and 34% on F. Under 40 cm⁻¹ the fit can be off by tens of cm⁻¹, and can hide a weak instability. A mode can be low because its atoms are heavy, so these shares needn't show which atom is held most loosely.", "At 300 K its phonons are strongly damped. Heat then also shifts their frequencies, which is left out, and can change the value by a third or more.", "A separate calculation of its harmonic spectrum, by frozen waves, found no imaginary mode at its own wavevectors.", "The remaining notes are on the crystal's structure and ground state.", "Its volume ends 7% smaller than in the measured structure from which it began. The calculation leaves out thermal and zero-point expansion."]}, "run_times": {"this_property": ["Drawing of randomly displaced supercells: 2 s on 4 vCPUs (AMD EPYC).", "r²SCAN+rVV10 single point, 74 runs: from 5 s (72 atoms, 4 k-points) to 36 s (120 atoms, 6 k-points) on 16 vCPUs (Intel Xeon), summing to 18 min.", "r²SCAN DFPT permittivity and Born charges with their ground state (24 atoms, 36 k-points, further k-points of its own for the field's response): 11 s on 16 vCPUs (Intel Xeon).", "phono3py and FourPhonon, phonon Boltzmann transport with three-phonon scattering and randomly sampled four-phonon processes, after a fit of force constants to given forces (24 atoms, 270 three-phonon q-points): 5.5 min on 16 vCPUs (AMD EPYC).", "Together these used 6.3 vCPU-hours."]}}